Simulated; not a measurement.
{"formula": "K2US3", "space_group": "C2/m", "property": "electric field gradients and quadrupole couplings", "method": {"name": "r²SCAN+rVV10", "program": "dft", "known_error": "In our tests on 74 crystals, none a known magnet or with a U, 83 quadrupole couplings lay typically 10% from the measured ones, but small ones can be far off, and in four salts with nearly degenerate d orbitals Fe's Mössbauer splittings were mostly 1.6 to 3 times too large."}, "notes": ["The gradients are for atoms at rest. Vzz is the tensor's principal value of largest size. A coupling is the size of eQVzz/h, for the isotope's tabulated quadrupole moment Q (Stone, IAEA, INDC(NDS)-0833, 2021). A site's number counts its element's sites in the structure's order.", "Spin–orbit coupling is left out, which can move the gradients at and beside U. In our tests it moved some heavy elements' by next to nothing, and Bi's in Bi₂Se₃ by over half.", "The gradients are those of the magnetic state, whose order, uneven filling of the orbitals or slight distortion can give a site a gradient or an asymmetry that the structure's symmetry forbids. Where it makes a site's atoms differ, the largest is given. An NQR line leaves out the hyperfine field of that order, which would split it.", "The remaining notes are on the crystal's structure and ground state.", "A partly filled 5f shell has several states in r²SCAN, and a calculation can end in one that is up to 0.1 eV per atom above the lowest, with another gap and another ranking of the magnetic orders.", "The ground state's moments on uranium are the spins alone, without the orbital moments that spin–orbit coupling brings. The real moments on uranium, and their order, may be quite different, or they may vanish.", "r²SCAN puts the filled 5f levels of uranium too high and the empty ones too low, which can close a gap, and then makes its magnetic order unreliable.", "The ground state's two gaps alone don't show whether spin–orbit coupling has inverted the bands.", "r²SCAN+rVV10 can give a metal moments that are too large, or that the real one lacks, and can choose the wrong order."], "caution": "Some of these results are doubtful; see the notes after them.", "structure": {"cell": {"a": 7.228, "b": 12.497, "c": 7.642, "beta": 108.55}, "sites": [["K", "2a", 0, 0, 0], ["K", "2d", 0, 0.5, 0.5], ["K", "4g", 0, 0.3456, 0], ["U", "4h", 0, 0.1677, 0.5], ["S", "4i", 0.1982, 0, 0.7061], ["S", "8j", 0.2424, 0.1866, 0.2905]], "relaxed_in": "r²SCAN+rVV10", "starting_structure": "a calculated one, made by putting other elements into a structure from the Materials Project or the Crystallography Open Database and relaxing it with the learned potential PET-OMat"}, "values": {"sites": {"K1": {"Vzz_1e21_V_per_m2": -3.0, "asymmetry": 0.28, "Vzz_axis": "at 14° to its shortest bond (to S)", "isotope": "39K", "quadrupole_coupling_size_MHz": 4.37, "highest_NQR_line_MHz": 2.21}, "K2": {"Vzz_1e21_V_per_m2": 1.66, "asymmetry": 0.12, "Vzz_axis": "at 63° to its shortest bond (to S)", "isotope": "39K", "quadrupole_coupling_size_MHz": 2.42, "highest_NQR_line_MHz": 1.21}, "K3": {"Vzz_1e21_V_per_m2": -2.06, "asymmetry": 0.43, "Vzz_axis": "at 40° to its shortest bond (to S)", "isotope": "39K", "quadrupole_coupling_size_MHz": 3.01, "highest_NQR_line_MHz": 1.55}, "U": {"Vzz_1e21_V_per_m2": null}, "S1": {"Vzz_1e21_V_per_m2": -1.05, "asymmetry": 0.75, "isotope": "33S", "quadrupole_coupling_size_MHz": 1.77, "highest_NQR_line_MHz": 0.963}, "S2": {"Vzz_1e21_V_per_m2": -0.86, "asymmetry": 0.8, "isotope": "33S", "quadrupole_coupling_size_MHz": 1.44, "highest_NQR_line_MHz": 0.79}}}, "ground_state": {"method": "r²SCAN+rVV10", "program": "dft", "energy_above_hull_meV_per_atom": 0, "magnetic_order": "ferromagnetic", "kind_of_order_is_decided_in_this_method": false}, "notes_on_the_results": {"notes": ["In 10²¹ V/m², Vzz comes out as −1.07 (asymmetry 0.91) at U. That isn't given as a value, since the f shell may be partly filled, and this calculation can't be relied on for which of its orbitals are filled.", "At S1 and S2, a coarser mesh of k-points may change the gradient by up to a quarter, or by 0.04 × 10²¹ V/m² where it is small.", "Where the asymmetry is near 1, Vzz's sign and axis say little.", "The remaining notes are on the crystal's structure and ground state.", "The magnetic order is undecided, since the lowest states are too close to rank with confidence.", "The ground state's bands, in r²SCAN+rVV10, touch or overlap only slightly, and that functional can close a real gap."]}, "run_times": {"this_property": ["r²SCAN+rVV10 single point with electric field gradients, 2 runs (12 atoms, spin-polarised): 2.5 min (256 k-points) and 3.0 min (648 k-points) on 16 vCPUs (Intel Xeon)."]}}